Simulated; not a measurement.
{"formula": "LaAsO4", "space_group": "I4_1/a", "property": "lattice thermal conductivity", "of": {"temperature_K": 300}, "method": {"name": "the phonons' Boltzmann equation with three-phonon, four-phonon and isotope scattering, and wave-like tunnelling between branches, on forces from r²SCAN", "program": "The DFT code, phono3py 4.13 and FourPhonon 1.3, with our own scripts for the force constants", "known_error": "In our test of r²SCAN near 300 K on 44 crystals that are bonded in three dimensions, it lay typically 13% above single crystals' measured values and 50% above polycrystals', and one in ten was off by a factor of 2."}, "notes": ["The crystal is taken as perfectly ordered, and any mixing of its elements on one kind of site, as in a solid solution, would usually lower the conductivity, and greatly if their masses differ widely.", "The conductivity is a mean over directions, for the perfect lattice as it is at 0 K, whether or not that survives to this temperature.", "The force constants were fitted to the forces in 118 randomly displaced supercells, with Born charges found by perturbation theory with r²SCAN.", "The strongest bonds set the cubic forces' share, which says little of a loosely held atom.", "The carriers' medians are weighted by the heat that each mode carries, and that of the free path needn't be the product of the other two. These medians follow whichever modes still carry the heat, so more scattering can raise them.", "Branches are counted from the lowest at each wavevector.", "The phonons' mesh has 810 wavevectors, and a listed mode's share of the heat is that of all its equivalent wavevectors together. The modes nearest Γ also stand for the longer waves that the mesh misses, so their shares, and those of the lowest frequencies, depend on the mesh.", "Tunnelling between branches is in the conductivity, and is left out of the shares of the heat and of the medians.", "The grains' walls are taken to scatter every phonon. The values by axis within one grain have the bulk crystal's tunnelling.", "Wavevectors q are in the reciprocal axes of the conventional cell.", "The remaining notes are on the crystal's structure and ground state.", "A real form can lie above another if it is made at high pressure or temperature. DFT can also misrank two forms, as r²SCAN puts rutile above anatase, and hcp Co above bcc.", "The gap in r²SCAN is typically 20 to 30% too narrow, by our tests."], "caution": "The crystal's structure or ground state is in some doubt; see the notes after the results.", "values": {"conductivity_W_per_m_K": 6.3, "conductivity_by_axis_W_per_m_K": {"a": 7.0, "b": 7.0, "c": 5.1}, "isotopically_pure_conductivity_W_per_m_K": 6.3, "conductivity_in_100_nm_grains_W_per_m_K": 4.5, "conductivity_by_axis_within_one_100_nm_grain_W_per_m_K": {"a": 4.9, "b": 4.9, "c": 3.6}, "frequency_below_which_heat_is_carried_in_100_nm_grains_cm-1": {"50%": 84, "90%": 228}, "percent_of_heat_by_the_lowest_three_branches_in_100_nm_grains": 62, "lattice_thermal_diffusivity_mm2_per_s": 2.7, "isochoric_heat_capacity_MJ_per_m3_K": 2.33, "heat_carriers": {"median_free_path_nm": 31, "median_speed_km_per_s": 2.8, "median_lifetime_ps": 8.7, "percent_of_heat_capacity_that_carries_half_the_heat": 1.2}, "frequency_below_which_heat_is_carried_cm-1": {"50%": 69, "90%": 186}, "percent_of_heat_by_frequency_cm-1": {"0 to 50": 33, "50 to 100": 37, "100 to 150": 14, "150 to 200": 6, "200 to 250": 3, "250 to 300": 1, "over 300": 5}, "percent_of_heat_by_branch": {"1": 26, "2": 24, "3": 23, "4": 3, "5": 4, "6": 4, "7 to 36": 17}, "modes_that_carry_the_most_heat": [{"branch": 3, "at": "q = (1/9, 0, 0)", "equivalent_wavevectors": 4, "frequency_cm-1": 43, "speed_km_per_s": 6.2, "lifetime_ps": 29, "percent_of_heat": 4.8}, {"branch": 2, "at": "q = (1/9, 0, 0)", "equivalent_wavevectors": 4, "frequency_cm-1": 23, "speed_km_per_s": 4.3, "lifetime_ps": 52, "percent_of_heat": 4.2}, {"branch": 3, "at": "q = (1/9, 0, 1/5)", "equivalent_wavevectors": 8, "frequency_cm-1": 54, "speed_km_per_s": 5.8, "lifetime_ps": 16, "percent_of_heat": 3.5}, {"branch": 1, "at": "q = (1/9, 1/9, 0)", "equivalent_wavevectors": 4, "frequency_cm-1": 27, "speed_km_per_s": 3.8, "lifetime_ps": 48, "percent_of_heat": 2.5}, {"branch": 2, "at": "q = (1/9, 0, 1/5)", "equivalent_wavevectors": 8, "frequency_cm-1": 31, "speed_km_per_s": 3.5, "lifetime_ps": 29, "percent_of_heat": 2.4}, {"branch": 3, "at": "q = (0, 0, 1/5)", "equivalent_wavevectors": 2, "frequency_cm-1": 32, "speed_km_per_s": 5.7, "lifetime_ps": 45, "percent_of_heat": 2.2}, {"branch": 1, "at": "q = (1/9, 0, 1/5)", "equivalent_wavevectors": 8, "frequency_cm-1": 25, "speed_km_per_s": 2.8, "lifetime_ps": 40, "percent_of_heat": 2.0}, {"branch": 3, "at": "q = (1/9, 1/9, 1/5)", "equivalent_wavevectors": 8, "frequency_cm-1": 69, "speed_km_per_s": 5.5, "lifetime_ps": 10, "percent_of_heat": 1.9}], "heat_capacity_weighted_anharmonic_linewidth_percent_of_frequency": 1.3, "cubic_forces_at_classical_thermal_displacements_percent_of_harmonic": 15, "four_phonon_percent_of_heat_carrying_phonons_scattering": 3, "tunnelling_percent_of_conductivity": 4}, "structure": {"origin_choice": 2, "cell": {"a": 5.189, "c": 11.881}, "sites": [["La", "4a", 0, 0.25, 0.125], ["As", "4b", 0, 0.25, 0.625], ["O", "16f", 0.129, 0.0061, 0.7014]], "relaxed_in": "r²SCAN", "starting_structure": "a calculated one from the Materials Project"}, "ground_state": {"method": "r²SCAN", "program": "dft", "energy_above_hull_meV_per_atom": 8, "magnetic_order": "none"}, "notes_on_the_results": {"notes": ["The conductivity would be 4% higher without four-phonon scattering, and unchanged in the relaxation-time approximation.", "Our own correction for the longest sound waves, which phono3py's mesh samples poorly, gives 12% of the conductivity.", "Tunnelling isn't calculated again for the mean values without four-phonon scattering, with one isotope of each element and in grains, but is held at 0.27 W/(m K).", "By the fitted force constants, the lowest optical mode at Γ is 112 cm⁻¹, moving the atoms mostly perpendicular to c, with 83% of its kinetic energy on La; and the lowest mode of the waves that double the cell, at the zone-boundary point q = (0, 0, 1), is 74 cm⁻¹, moving the atoms mostly perpendicular to c, with 75% of its kinetic energy on La, 13% on As and 12% on O.", "A separate calculation of its harmonic spectrum, by frozen waves, found no imaginary mode at its own wavevectors.", "The remaining notes are on the crystal's structure and ground state.", "The crystal lies 8 meV per atom above another structure of this formula, one from the Materials Project in space group P2_1/c."]}, "run_times": {"this_property": ["Drawing of randomly displaced supercells: 2 s on 4 vCPUs (Intel Xeon).", "r²SCAN single point, 44 runs: from 9 s (60 atoms, 6 k-points) to 29 s (60 atoms, 2×2×2 k-mesh) on 16 vCPUs, summing to 9.3 min.", "r²SCAN single point, 78 runs: from 12 s (48 atoms, 4 k-points) to 34 s (48 atoms, 2×2×2 k-mesh) on 4 vCPUs (AMD EPYC), summing to 28 min.", "r²SCAN DFPT permittivity and Born charges with their ground state (12 atoms, 75 k-points, further k-points of its own for the field's response): 8 s on 16 vCPUs (AMD EPYC).", "phono3py and FourPhonon, phonon Boltzmann transport with three-phonon scattering and randomly sampled four-phonon processes, after a fit of force constants to given forces (12 atoms, 810 three-phonon q-points): 3.0 min on 16 vCPUs (Intel Xeon).", "Together these used 5.2 vCPU-hours."]}}